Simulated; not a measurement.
{"formula": "CsBaB3O6", "space_group": "P321", "property": "point defect", "of": {"defect": "O vacancy", "site": ["O", "6g", 0.0853, 0.5009, 0.7041]}, "method": {"name": "DD-RSH-CAM supercell at one k-point, with the atoms held where r²SCAN left them after a search in PBEsol, and corrected for its size", "program": "VASP 6.6.1, with our DFT code for the band gap and the permittivities, and pydefect 0.10.1 for the correction", "known_error": "Seven anion vacancies' levels were 0.2 eV from measured ones on average."}, "notes": ["Only the nearest neighbours are listed, so longer bonds may be left out.", "In our tests on nine oxides of Zn, Cd or main-group metals, DD-RSH-CAM's gap was always wider than the measured one, by 0.7 eV on average. So this gap may be too wide, and levels may lie nearer one edge or both than is given.", "The remaining notes are on the crystal's structure and ground state.", "The gap in r²SCAN is typically 20 to 30% too narrow, by our tests."], "caution": "Some of these results are doubtful; see the notes after them.", "values": {"host_band_gap_eV": 8.21, "stable_charges": [2, 0], "further_charges_may_be_stable": true, "transition_levels": [{"charges": "+2/0", "above_valence_band_eV": 4.76, "below_conduction_band_eV": 3.45}]}, "structure": {"cell": {"a": 12.556, "c": 7.495}, "sites": [["Cs", "3e", 0.3034, 0, 0], ["Cs", "3e", 0.635, 0, 0], ["Ba", "3f", 0.2962, 0, 0.5], ["Ba", "3f", 0.6311, 0, 0.5], ["B", "6g", 0.0417, 0.9124, 0.7143], ["B", "6g", 0.2048, 0.5791, 0.7112], ["B", "6g", 0.2666, 0.5353, 0.2902], ["O", "6g", 0.0407, 0.1245, 0.2817], ["O", "6g", 0.0853, 0.5009, 0.7041], ["O", "6g", 0.0854, 0.8367, 0.7043], ["O", "6g", 0.208, 0.414, 0.2978], ["O", "6g", 0.2061, 0.6038, 0.2867], ["O", "6g", 0.2487, 0.7066, 0.7145]], "relaxed_in": "r²SCAN", "starting_structure": "a calculated one from the Materials Project"}, "ground_state": {"method": "r²SCAN", "program": "our DFT code", "energy_above_hull_meV_per_atom": 3, "magnetic_order": "none"}, "notes_on_the_results": {"notes": ["Charges from +2 to 0 were calculated, in a supercell of 132 atoms whose images lie 12.6 Å apart. There, at one mean-value k-point, away from Γ, VASP relaxed eight defect structures with PBEsol, and then, with r²SCAN, the best at each charge that the defect held. A relaxation stops, often at its first step in the second functional, once it is predicted to gain under 4 meV more in the first or 8 meV in the second, and that gain is counted. One that runs out of steps may have up to 50 meV left. The size correction (after Kumagai and Oba) uses a static permittivity taken as 7.3 to 7.6 by axis. In our DFT code's perturbation theory with r²SCAN a polar vibration is too near zero in frequency to fix the permittivity, and that vibration is taken as real and very soft. Of two sites it is on the one that is lowest at a charge of +2, by 1.53 eV in PBEsol. Its other charges were started only there, and on another site its levels may differ. Of the six sites that O has, only three were calculated.", "VASP then ran DD-RSH-CAM on three of the defect's structures and on the perfect cell, with the atoms held. Those are the states that were stable in r²SCAN or might become so, and the hybrid hasn't tested any other charge. The valence-band top is the perfect cell's highest level, moved by r²SCAN's step from its k-point to the true top, and the gap of 8.2 eV is DD-RSH-CAM's by our DFT code. DD-RSH-CAM's share of exact exchange falls from 100% at short range to 38% at long range, which is the inverse of the crystal's electronic permittivity, and is half way between at 0.4 Å.", "As the Fermi level rises through the gap, the defect's charge goes from +2 to 0. (+2/0) lies 4.76 eV above the valence-band top and 3.45 eV below the conduction-band bottom. It takes more than one electron at once, but there the charge +1 lies 0.06 eV higher, so near that a negative U isn't shown. No negative state was found to be stable in the gap.", "Counting from the valence-band top, the study from r²SCAN's energies, in HSE06's gap of 5.7 eV, has (+2/0) at 2.82 eV. That puts (+2/0) 2.84 eV below HSE06's conduction-band bottom.", "At a charge of +2, one B atom nearby moves 1.4 Å away from the site, and then has 3 O at 1.35 to 1.42 Å. At a charge of 0, its nearest B (at first 1.32 Å away) moves about 0.1 Å inwards.", "At a charge of 0, DD-RSH-CAM leaves a force of 0.9 eV/Å, net of any in the perfect cell, on an atom, so that state might gain up to some tenths of an eV by relaxing.", "It didn't settle on every site, so a lower one may have been missed. No run was made at a negative charge, since the search stops where PBEsol shows no level of the defect's own for more electrons, so such a state isn't ruled out."]}, "run_times": {"this_property": ["Our DFT code, r²SCAN DFPT permittivity and Born charges with their ground state (66 atoms, 9 k-points, further k-points of its own for the field's response): 97 s on 16 vCPUs (Intel Xeon).", "Our DFT code, RPA@r²SCAN dielectric matrix at one q-point with its ground state (66 atoms, 2 k-points, 4,268 empty bands, 100 eV screening cutoff): 11 min on 16 vCPUs (AMD EPYC).", "Our DFT code, DD-RSH-CAM single point (66 atoms, 9 k-points): 3.6 min on 32 vCPUs (Intel Xeon).", "Our DFT code, r²SCAN single point (66 atoms, 9 k-points): 33 s on 4 vCPUs (Intel Xeon).", "Our DFT code, HSE06 single point (66 atoms, 9 k-points): 4.0 min on 32 vCPUs (Intel Xeon).", "Our DFT code, r²SCAN single point with band energies (66 atoms, 36 k-points, bands at 4 k-points): 17 s on 16 vCPUs (AMD EPYC).", "Our DFT code, r²SCAN DFPT Γ-point phonons, permittivity and Born charges with their ground state (66 atoms, 9 k-points, further k-points of its own for the field's response): 5.8 min on 16 vCPUs (Intel Xeon).", "pydefect, finite-size charge corrections, 9 runs: 2 to 3 s each on 4 vCPUs (AMD EPYC), summing to 23 s.", "Its runs, timed or not, include those on the perfect crystal, and the semilocal search for the defect's structures."]}}